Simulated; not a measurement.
{"formula": "SrNi2S4", "space_group": "P2_1/m", "property": "band gap", "method": {"name": "HSE06, without phonons or spin–orbit coupling, but for the values that name the coupling", "program": "dft", "known_error": "In our tests on eight compounds of Cr, Fe, Co or Ni without moments, HSE06's gap was always wider than the measured one, by 0.5 to 2.3 eV, about as much as it lay above plain r²SCAN's."}, "notes": ["Coordinates of k are in the reciprocal axes of the conventional cell."], "structure": {"cell": {"a": 6.291, "b": 6.437, "c": 6.968, "beta": 107.98}, "sites": [["Sr", "2e", 0.2984, 0.25, 0.5007], ["Ni", "2a", 0, 0, 0], ["Ni", "2e", 0.5159, 0.25, 0.0066], ["S", "2e", 0.0369, 0.25, 0.7966], ["S", "2e", 0.8018, 0.25, 0.5048], ["S", "4f", 0.3636, 0.0065, 0.1384]], "relaxed_in": "r²SCAN", "starting_structure": "a guess, made by putting other elements into a known structure and scaling its cell"}, "values": {"band_gap_eV": 1.86, "gap_type": "indirect", "valence_top_at": "zone-boundary point k = (0.5, 0, 0)", "conduction_bottom_at": "zone-boundary point k = (0.5, 0, −0.5)", "least_direct_gap_eV": 1.94, "least_direct_gap_at": "zone-boundary point k = (0.5, 0, −0.5)", "band_gap_with_spin_orbit_eV": 1.86}, "ground_state": {"method": "r²SCAN", "program": "dft", "energy_above_hull_meV_per_atom": 86, "band_gap_eV": 0.68, "magnetic_order": "none"}, "notes_on_the_results": {"notes": ["Spin–orbit coupling doesn't change the gap in r²SCAN on this structure, and so is taken not to change HSE06's."]}, "run_times": {"this_property": ["HSE06 single point with band energies (14 atoms, 60 k-points, bands at 6 k-points): 36 s on 16 vCPUs (AMD EPYC).", "r²SCAN+SOC single point with band energies (14 atoms, 60 k-points, with a search for the band edges over many further k-points): 24 s on 16 vCPUs (AMD EPYC).", "Together these used 16 vCPU-minutes.", "Of these, the runs added for a study of the band edges with spin–orbit coupling (methods run: r²SCAN+SOC) used 6.4 vCPU-minutes.", "A calculation may also rest on runs that weren't added for it."]}}